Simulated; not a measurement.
{"formula": "Rb2OsBr5Cl", "space_group": "I4mm", "property": "relaxed structure and formation energy", "method": {"name": "r²SCAN+rVV10", "program": "dft"}, "notes": ["A learned potential took the relaxation's first steps, and DFT finished it. No distortion of lower symmetry was looked for, except any that an order of spins or orbitals brings, so the crystal may be unstable against one.", "The values with spin–orbit coupling rest on a further run, with no atom moved and the spins started along c. All the others leave it out.", "The hull is built from a list of measured and predicted phases of these elements, in the same method. Most of those were relaxed by a learned potential and then loosely by DFT, which in a few left the potential's cell as it was.", "In our tests the cohesive energies of 22 transition metals missed by 0.4 eV per atom on average, and a compound carries its elements' errors in proportion.", "A label such as Br1 counts that element's sites, in the structure's order.", "The formation energy is relative to bcc Rb, hcp Os, solid Br₂ and Cl₂ molecules.", "Our list of phases has no other structure of this formula, so none was compared.", "Its gap is called direct or indirect in the zone of the magnetic cell, which is twice as large as the crystal's primitive cell and folds its bands.", "Without a U, the gap in r²SCAN+rVV10 of a compound with moments on an open d shell can be several times too narrow.", "With spin–orbit coupling a gap in r²SCAN+rVV10 is usually too narrow, so it needn't be nearer the real one than the gap without.", "The magnetic orders were compared without spin–orbit coupling, which is strong on Os, and can change which is lowest.", "r²SCAN+rVV10 can choose the wrong magnetic order, or give one to a crystal that really has none."], "caution": "Some of these results are doubtful; see the notes after them.", "structure": {"cell": {"a": 7.46, "c": 9.812}, "sites": [["Rb", "4b", 0, 0.5, 0], ["Os", "2a", 0, 0, 0.2508], ["Br", "2a", 0, 0, 0.0008], ["Br", "8c", 0.238, 0.238, 0.25], ["Cl", "2a", 0, 0, 0.4866]], "relaxed_in": "r²SCAN+rVV10", "before_relaxation": {"source": "a calculated one from the Alexandria database", "space_group": "I4mm", "cell": {"a": 7.545, "c": 10.556}, "sites": [["Rb", "4b", 0, 0.5, 0], ["Os", "2a", 0, 0, 0.2503], ["Br", "2a", 0, 0, 0.0134], ["Br", "8c", 0.2356, 0.2356, 0.2502], ["Cl", "2a", 0, 0, 0.4733]]}}, "values": {"formation_energy_eV_per_atom": -1.158, "energy_above_hull_meV_per_atom": 0, "cohesive_energy_eV_per_atom": 3.27, "band_gap_eV": 0.33, "gap_is_direct": false, "least_direct_gap_eV": 0.4, "density_g_per_cm3": 4.84, "volume_Å3_per_atom": 30.34, "magnetic_order": "antiferromagnetic", "kind_of_order_is_decided_in_this_method": true, "net_moment_μB_per_formula_unit": 0.0, "formation_energy_with_spin_orbit_eV_per_atom": -1.152, "band_gap_with_spin_orbit_eV": 0.0, "dimensions_of_bonding": 3, "is_polar": true, "nearest_neighbours_Å": {"Os–Cl": 2.31, "Os–Br": 2.45, "Rb–Br": 3.6}, "neighbours": {"Rb": "10 Br (8 at 3.60 and 2 at 3.73 Å) and 2 Cl at 3.73 Å [RbBr₁₀Cl₂ cuboctahedron]", "Os": "1 Cl at 2.31 Å and 5 Br (1 at 2.45 and 4 at 2.51 Å) [OsClBr₅ octahedron]", "Br1": "1 Os at 2.45 Å and 4 Rb at 3.73 Å", "Br2": "1 Os at 2.51 Å and 4 Rb at 3.60 Å", "Cl": "1 Os at 2.31 Å and 4 Rb at 3.73 Å"}, "lowest_mixture_of_other_formulas": [{"formula": "Rb2OsBr6", "space_group": "Fm-3m", "share_of_atoms": 0.833, "formation_energy_eV_per_atom": -1.087, "structure_is_by_analogy": true}, {"formula": "Rb2OsCl6", "space_group": "I4/mmm", "share_of_atoms": 0.167, "formation_energy_eV_per_atom": -1.515, "structure_is_by_analogy": true}], "energy_above_that_mixture_meV_per_atom": 0}, "notes_on_the_results": {"notes": ["With spin–orbit coupling any gap is at most 0.05 eV.", "By the formula's charges, its Os has four 5d electrons, and in an octahedron spin–orbit coupling usually leaves such an ion with no moment (J = 0). So the real crystal may well have no moments on Os, and no order of them. In our tests K₂OsBr₆ and Ba₂YIrO₆ kept their moments even with the coupling, though both are really non-magnetic (Warzanowski et al., doi:10.1103/PhysRevB.108.125120, 2023; and Hammerath et al., arXiv:1707.06027, 2017)."], "on_the_method": {"known_error": "On compounds with a large volume per atom in our tests, it missed measured formation enthalpies by 0.06 eV per atom and volumes by 1.7% on average. Its competing phases and elements may have used any of our builds. Put on one zero, their energies agreed within 0.13 meV per atom in nine of ten, but about one magnetic run in fifty ended in another state."}}, "run_times": {"relaxation_and_ground_state": ["The learned potential PET-MAD, first guess at the structure, which DFT may not use (9 atoms): 9 s on 4 vCPUs (Intel Xeon).", "r²SCAN+rVV10 single point, 8 runs: from 13 s (9 atoms, 75 k-points, light settings) to 32 s (18 atoms, 32 k-points, spin-polarised, light settings) on 4 vCPUs (Intel Xeon), summing to 2.9 min.", "r²SCAN+rVV10 single point, 7 runs (spin-polarised): from 7 s (18 atoms, 32 k-points, light settings) to 38 s (18 atoms, 192 k-points) on 16 vCPUs, summing to 1.9 min.", "r²SCAN+rVV10 relaxation (9 atoms, 5×5×5 k-mesh, spin-polarised, 6 steps): 9 s on 16 vCPUs (AMD EPYC).", "r²SCAN+rVV10 single point with band energies, 3 runs (18 atoms, spin-polarised): from 9 s (36 k-points, bands at 12 k-points) to 24 s (192 k-points, bands at 47 k-points) on 16 vCPUs (AMD EPYC), summing to 53 s.", "r²SCAN+rVV10+SOC single point with band energies (18 atoms, 36 k-points, bands at 12 k-points): 46 s on 16 vCPUs (Intel Xeon).", "Together these used 72 vCPU-minutes."]}}